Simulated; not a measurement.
{"formula": "CaSnV2O8", "space_group": "C2/m", "property": "infrared spectrum", "method": {"name": "r²SCAN, from the harmonic vibrations at Γ and the Born charges", "program": "dft", "known_error": "In our tests of r²SCAN on 200 measured infrared and Raman lines of 41 crystals, half of the frequencies were within 1.6% and nine in ten within 7%, soft ones worst, but no intensity was compared with a measurement."}, "notes": ["By symmetry, the optical modes are 9Ag + 6Bg, seen in Raman spectra alone; and 7Au + 11Bu, seen in infrared spectra alone.", "Only a few kinds of bond are examined in naming a mode's motion, so it may also stretch others.", "The lines are at their harmonic, transverse frequencies. Stability away from Γ wasn't calculated. Intensities are areas, averaged over directions and for a mole of the formula as it's written. A relative one has the largest as 100, and is null where symmetry forbids the line. Brackets give the direction of the field that is absorbed. Only the main shares of the kinetic energy are given.", "The values leave out spin–orbit coupling.", "The remaining notes are on the crystal's structure and ground state.", "In our tests on thirteen oxides of pentavalent V, the gap in r²SCAN was from 13% narrower than the measured one to 30% wider, and more often wider."], "values": {"infrared_active_lines": 18, "strongest_line_cm-1": 715, "its_intensity_km_per_mol": 3246, "total_intensity_km_per_mol": 10148, "highest_polar_longitudinal_frequency_cm-1": 1016, "lines": [{"frequency_cm-1": 99, "symmetry": "Au (∥ b)", "relative_intensity": 1, "raman_active": false, "kinetic_energy": "Ca 51%, O 44%"}, {"frequency_cm-1": 127, "symmetry": "Bu (⊥ b)", "relative_intensity": 2, "raman_active": false, "kinetic_energy": "O 40%, Ca 33%, Sn 25%"}, {"frequency_cm-1": 129, "symmetry": "Ag", "relative_intensity": null, "raman_active": true, "kinetic_energy": "O 60%, V 40%", "motion": "shifts VO₄ groups"}, {"frequency_cm-1": 153, "symmetry": "Bg", "relative_intensity": null, "raman_active": true, "kinetic_energy": "O 93%", "motion": "turns VO₄ groups"}, {"frequency_cm-1": 161, "symmetry": "Au (∥ b)", "relative_intensity": 0, "raman_active": false, "kinetic_energy": "O 53%, Sn 30%, Ca 16%"}, {"frequency_cm-1": 180, "symmetry": "Bu (⊥ b)", "relative_intensity": 2, "raman_active": false, "kinetic_energy": "Ca 39%, Sn 25%, V 20%"}, {"frequency_cm-1": 187, "symmetry": "Bg", "relative_intensity": null, "raman_active": true, "kinetic_energy": "O 64%, V 36%", "motion": "shifts VO₄ groups"}, {"frequency_cm-1": 190, "symmetry": "Ag", "relative_intensity": null, "raman_active": true, "kinetic_energy": "O 54%, V 46%", "motion": "shifts VO₄ groups"}, {"frequency_cm-1": 219, "symmetry": "Au (∥ b)", "relative_intensity": 5, "raman_active": false, "kinetic_energy": "O 89%", "motion": "turns VO₄ groups"}, {"frequency_cm-1": 244, "symmetry": "Bu (⊥ b)", "relative_intensity": 15, "raman_active": false, "kinetic_energy": "Ca 32%, Sn 31%, O 25%"}, {"frequency_cm-1": 261, "symmetry": "Bg", "relative_intensity": null, "raman_active": true, "kinetic_energy": "O 99%", "motion": "turns VO₄ groups"}, {"frequency_cm-1": 265, "symmetry": "Au (∥ b)", "relative_intensity": 21, "raman_active": false, "kinetic_energy": "O 57%, Sn 27%"}, {"frequency_cm-1": 283, "symmetry": "Bu (⊥ b)", "relative_intensity": 7, "raman_active": false, "kinetic_energy": "Ca 70%, O 18%"}, {"frequency_cm-1": 334, "symmetry": "Ag", "relative_intensity": null, "raman_active": true, "kinetic_energy": "O 76%, V 24%"}, {"frequency_cm-1": 336, "symmetry": "Bu (⊥ b)", "relative_intensity": 0, "raman_active": false, "kinetic_energy": "O 76%", "motion": "bends VO₄ groups"}, {"frequency_cm-1": 340, "symmetry": "Au (∥ b)", "relative_intensity": 0, "raman_active": false, "kinetic_energy": "O 78%, V 21%", "motion": "bends VO₄ groups"}, {"frequency_cm-1": 342, "symmetry": "Bu (⊥ b)", "relative_intensity": 5, "raman_active": false, "kinetic_energy": "O 60%, V 25%", "motion": "bends VO₄ groups"}, {"frequency_cm-1": 355, "symmetry": "Ag", "relative_intensity": null, "raman_active": true, "kinetic_energy": "O 85%", "motion": "bends VO₄ groups"}, {"frequency_cm-1": 390, "symmetry": "Bg", "relative_intensity": null, "raman_active": true, "kinetic_energy": "O 87%", "motion": "bends VO₄ groups"}, {"frequency_cm-1": 406, "symmetry": "Ag", "relative_intensity": null, "raman_active": true, "kinetic_energy": "O 92%", "motion": "bends VO₄ groups"}, {"frequency_cm-1": 418, "symmetry": "Bu (⊥ b)", "relative_intensity": 11, "raman_active": false, "kinetic_energy": "O 84%", "motion": "bends VO₄ groups"}, {"frequency_cm-1": 426, "symmetry": "Bg", "relative_intensity": null, "raman_active": true, "kinetic_energy": "O 92%", "motion": "bends VO₄ groups"}, {"frequency_cm-1": 462, "symmetry": "Ag", "relative_intensity": null, "raman_active": true, "kinetic_energy": "O 96%", "motion": "bends VO₄ groups"}, {"frequency_cm-1": 467, "symmetry": "Au (∥ b)", "relative_intensity": 0, "raman_active": false, "kinetic_energy": "O 79%", "motion": "bends VO₄ groups"}, {"frequency_cm-1": 479, "symmetry": "Bu (⊥ b)", "relative_intensity": 8, "raman_active": false, "kinetic_energy": "O 75%", "motion": "bends VO₄ groups"}, {"frequency_cm-1": 685, "symmetry": "Bg", "relative_intensity": null, "raman_active": true, "kinetic_energy": "O 65%, V 35%", "motion": "stretches V–O antisymmetrically"}, {"frequency_cm-1": 715, "symmetry": "Au (∥ b)", "relative_intensity": 100, "raman_active": false, "kinetic_energy": "O 67%, V 33%", "motion": "stretches V–O antisymmetrically"}, {"frequency_cm-1": 763, "symmetry": "Ag", "relative_intensity": null, "raman_active": true, "kinetic_energy": "O 73%, V 27%", "motion": "stretches V–O antisymmetrically"}, {"frequency_cm-1": 779, "symmetry": "Bu (⊥ b)", "relative_intensity": 49, "raman_active": false, "kinetic_energy": "O 81%, V 18%", "motion": "stretches V–O"}, {"frequency_cm-1": 883, "symmetry": "Bu (⊥ b)", "relative_intensity": 59, "raman_active": false, "kinetic_energy": "O 74%, V 26%", "motion": "stretches V–O antisymmetrically"}, {"frequency_cm-1": 917, "symmetry": "Ag", "relative_intensity": null, "raman_active": true, "kinetic_energy": "O 92%", "motion": "stretches V–O"}, {"frequency_cm-1": 955, "symmetry": "Bu (⊥ b)", "relative_intensity": 28, "raman_active": false, "kinetic_energy": "O 85%", "motion": "stretches V–O"}, {"frequency_cm-1": 982, "symmetry": "Ag", "relative_intensity": null, "raman_active": true, "kinetic_energy": "O 72%, V 28%", "motion": "stretches V–O antisymmetrically"}]}, "structure": {"cell": {"a": 8.543, "b": 5.712, "c": 6.95, "beta": 90}, "sites": [["Ca", "2a", 0, 0, 0], ["Sn", "2c", 0, 0, 0.5], ["V", "4i", 0.3629, 0, 0.7299], ["O", "4i", 0.2358, 0, 0.5437], ["O", "4i", 0.2708, 0, 0.936], ["O", "8j", 0.0236, 0.2418, 0.2816]], "relaxed_in": "r²SCAN", "starting_structure": "a calculated one from the Open Quantum Materials Database"}, "ground_state": {"method": "r²SCAN", "program": "dft", "energy_above_hull_meV_per_atom": 2, "magnetic_order": "none"}, "notes_on_the_results": {"notes": ["The Born charges, as means over directions and each element's atoms, are 2.70 for Ca, 4.88 for Sn, 3.64 for V and −1.86 for O. A line's dipole needn't follow from the mean Born charges, since their principal values run from −3.96 to −0.70 for O."]}, "run_times": {"this_property": ["r²SCAN DFPT Γ-point phonons, permittivity and Born charges with their ground state (12 atoms, 48 k-points, further k-points of its own for the field's response): 21 s on 16 vCPUs (AMD EPYC)."]}}